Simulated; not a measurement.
{"formula": "P4O3S6", "space_group": "P2_1/m", "property": "refractive index and optical absorption", "method": {"name": "r²SCAN+rVV10 by independent particles, moved to HSE06's gap, without excitons, local fields, phonons or spin–orbit coupling", "program": "dft", "known_error": "In our tests on three crystals of molecules or rare-gas atoms the refractive index was 6 to 9% too high, partly because their relaxed cells are denser than the measured ones."}, "notes": ["The onsets rest on HSE06's gap, which is too narrow in such crystals, and leave out excitons, which lower a real edge and so take back much of that error, or reverse it. In our two tests, that gap lay 0.3 and 0.4 eV above the measured edge of absorption.", "Coordinates of k are in the reciprocal axes of the conventional cell.", "The remaining notes are on the crystal's structure and ground state.", "In a crystal of molecules, the gap in r²SCAN+rVV10 was typically 35 to 45% narrower than by G₀W₀ in our tests."], "values": {"refractive_index_at_long_wavelengths": 2.08, "electronic_permittivity": 4.35, "refractive_index_at_589_nm": 2.16, "refractive_index_at_589_nm_by_polarisation": {"nearly perpendicular to the ab plane": 2.12, "along b": 2.13, "at 4° from a": 2.22}, "birefringence_at_long_wavelengths": 0.088, "birefringence_at_589_nm": 0.097, "abbe_number": 20, "onset_of_direct_absorption_at_1_per_μm_eV": 4.31, "onset_above_band_gap_eV": 0.18, "onset_of_direct_absorption_at_10_per_μm_eV": 4.5, "direct_absorption_at_589_nm_per_μm": 0, "efficiency_of_an_ideal_solar_cell_0.5_μm_thick_by_direct_absorption_percent": 0.0}, "structure": {"cell": {"a": 6.554, "b": 12.172, "c": 7.035, "beta": 103.55}, "sites": [["P", "2e", 0.2022, 0.25, 0.31], ["P", "2e", 0.7121, 0.25, 0.5306], ["P", "4f", 0.319, 0.1287, 0.682], ["O", "2e", 0.2994, 0.25, 0.7707], ["O", "4f", 0.2003, 0.1473, 0.4553], ["S", "2e", 0.497, 0.25, 0.2508], ["S", "2e", 0.9768, 0.25, 0.0868], ["S", "4f", 0.2058, 0.0144, 0.8063], ["S", "4f", 0.366, 0.6102, 0.3167]], "relaxed_in": "r²SCAN+rVV10", "starting_structure": "a calculated one from the Materials Project"}, "ground_state": {"method": "r²SCAN+rVV10", "program": "dft", "energy_above_hull_meV_per_atom": 12, "magnetic_order": "none"}, "notes_on_the_results": {"notes": ["Every transition is moved up by 0.80 eV, which makes the least direct gap 4.13 eV, as in HSE06. That is also its band gap.", "The transition across r²SCAN+rVV10's least direct gap, at the zone-boundary point k = (0.5, 0, −0.5), is forbidden or nearly so: its Kane energy 2|p|²/m is under 0.01 eV. The first transition at that point whose mean Kane energy is 1 eV or more lies 0.68 eV higher.", "The polarisations' onsets lie close together: their spread, from where one reaches 1 per μm to where all do, is 0.05 eV.", "Up to 11 eV, the mean ε₂, smoothed by 0.1 eV, has 5 peaks, of which the lowest in energy and the most prominent are 6.3 at 4.9 eV, 5.5 at 6.1 eV, 6.1 at 8.3 eV and 5.1 at 9.4 eV."]}, "run_times": {"this_property": ["HSE06 single point with band energies (26 atoms, 12 k-points, bands at 6 k-points): 29 s on 16 vCPUs (AMD EPYC).", "r²SCAN+rVV10 single point with independent-particle optics (26 atoms, 40 k-points, 178 bands, k·p interpolation between the k-points): 42 s on 16 vCPUs (AMD EPYC).", "r²SCAN+rVV10 single point with independent-particle optics (26 atoms, 40 k-points, 1 k-point for the optics, 48 empty bands): 26 s on 16 vCPUs (AMD EPYC).", "Together these used 26 vCPU-minutes."]}}